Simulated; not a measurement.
{"formula": "Sr2Ni16Ga", "space_group": "R3m", "property": "electric field gradients and quadrupole couplings", "method": {"name": "r²SCAN", "program": "our DFT code", "known_error": "In our tests on 74 crystals, none a known magnet or with a U, 83 quadrupole couplings lay typically 10% from the measured ones, but small ones can be far off, and in four salts with nearly degenerate d orbitals Fe's Mössbauer splittings were mostly 1.6 to 3 times too large."}, "notes": ["The gradients are for atoms at rest. Vzz is the tensor's principal value of largest size. A coupling is the size of eQVzz/h, for the isotope's tabulated quadrupole moment Q (Stone, IAEA, INDC(NDS)-0833, 2021). A site's number counts its element's sites in the structure's order.", "The gradients are those of the magnetic state, whose order, uneven filling of the orbitals or slight distortion can give a site a gradient or an asymmetry that the structure's symmetry forbids. Where it makes a site's atoms differ, the largest is given. An NQR line leaves out the hyperfine field of that order, which would split it.", "The remaining notes are on the crystal's structure and ground state.", "r²SCAN can give a metal moments that are too large, or that the real one lacks, and can choose the wrong order."], "caution": "Some of these results are doubtful; see the notes after them.", "structure": {"cell": {"a": 8.395, "c": 12.1}, "sites": [["Sr", "3a", 0, 0, 0], ["Sr", "3a", 0, 0, 0.3059], ["Ni", "3a", 0, 0, 0.5535], ["Ni", "9b", 0.162, 0.838, 0.8273], ["Ni", "9b", 0.1665, 0.8335, 0.4834], ["Ni", "9b", 0.1712, 0.8288, 0.1396], ["Ni", "18c", -0.0003, 0.2865, 0.6493], ["Ga", "3a", 0, 0, 0.7461]], "relaxed_in": "r²SCAN", "starting_structure": "a calculated one from the Alexandria database"}, "values": {"sites": {"Sr1": {"Vzz_1e21_V_per_m2": 4.64, "asymmetry": 0.0, "isotope": "87Sr", "quadrupole_coupling_size_MHz": 34.2, "highest_NQR_line_MHz": 5.7}, "Sr2": {"Vzz_1e21_V_per_m2": 4.12, "asymmetry": 0.0, "isotope": "87Sr", "quadrupole_coupling_size_MHz": 30.4, "highest_NQR_line_MHz": 5.07}, "Ni1": {"Vzz_1e21_V_per_m2": 1.09, "asymmetry": 0.0, "isotope": "61Ni", "quadrupole_coupling_size_MHz": 4.28, "highest_NQR_line_MHz": 2.14}, "Ni2": {"Vzz_1e21_V_per_m2": -1.51, "asymmetry": 0.68, "isotope": "61Ni", "quadrupole_coupling_size_MHz": 5.92, "highest_NQR_line_MHz": 3.18}, "Ni3": {"Vzz_1e21_V_per_m2": 0.44, "asymmetry": 0.47, "isotope": "61Ni", "quadrupole_coupling_size_MHz": 1.74, "highest_NQR_line_MHz": 0.9}, "Ni4": {"Vzz_1e21_V_per_m2": 1.71, "asymmetry": 0.62, "isotope": "61Ni", "quadrupole_coupling_size_MHz": 6.69, "highest_NQR_line_MHz": 3.55}, "Ni5": {"Vzz_1e21_V_per_m2": 1.15, "asymmetry": 0.91, "isotope": "61Ni", "quadrupole_coupling_size_MHz": 4.51, "highest_NQR_line_MHz": 2.55}, "Ga": {"Vzz_1e21_V_per_m2": 0.35, "asymmetry": 0.0, "Vzz_axis": "along c (towards a neighbouring Ni)", "isotope": "69Ga", "quadrupole_coupling_size_MHz": 1.46, "highest_NQR_line_MHz": 0.732}}}, "ground_state": {"method": "r²SCAN", "program": "our DFT code", "energy_above_hull_meV_per_atom": 58, "magnetic_order": "ferromagnetic"}, "notes_on_the_results": {"notes": ["By Löwdin's projections, Ga's p orbital along the axis of Vzz holds 0.84 electrons, and the two across it 0.90 each on average. These counts move charge from anions to cations, so they compare only between sites with like neighbours, and to about 0.03 electron. In our tests an imbalance of under 0.2 electron followed the gradient poorly.", "The gradient at Ni1, Ni2, Ni3, Ni4 and Ni5 is less sure than the known error says. In our repeats of gradients over 0.3 × 10²¹ V/m² that passed our other checks, our DFT code's and VASP's sizes differed by over a quarter at 17 of 48 sites of Ni and 12 of 44 of Ir, against 4% of all others.", "At Sr1, Sr2, Ni1, Ni2, Ni3, Ni4 and Ni5, a coarser mesh of k-points may change the gradient by up to a quarter, or by 0.04 × 10²¹ V/m² where it is small.", "Where the asymmetry is near 1, Vzz's sign and axis say little."]}, "run_times": {"this_property": ["Our DFT code, r²SCAN single point with electric field gradients, 2 runs (19 atoms, spin-polarised): 2.7 min (400 k-points) and 5.2 min (864 k-points) on 16 vCPUs (Intel Xeon).", "Our DFT code, r²SCAN single point (19 atoms, 400 k-points, spin-polarised): 3.7 min on 16 vCPUs (Intel Xeon).", "Together these used 3.1 vCPU-hours."]}}